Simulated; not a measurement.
{"formula": "MgNbOsGa", "space_group": "F-43m", "property": "relaxed structure and formation energy", "method": {"name": "r²SCAN", "program": "dft", "known_error": "On alloys and other crystals with few anions or none in our tests, it missed measured formation enthalpies by 0.05 eV per atom and volumes by 1.5% on average. Its competing phases and elements may have used any of our builds. Put on one zero, their energies agreed within 0.13 meV per atom in nine of ten, but about one magnetic run in fifty ended in another state."}, "notes": ["A learned potential took the relaxation's first steps, and DFT finished it. No distortion of lower symmetry was looked for, except any that an order of spins or orbitals brings, so the crystal may be unstable against one.", "The values with spin–orbit coupling rest on a further run, with no atom moved. All the others leave it out.", "The hull is built from a list of measured and predicted phases of these elements, in the same method. Most of those were relaxed by a learned potential and then loosely by DFT, which in a few left the potential's cell as it was.", "In our tests the cohesive energies of 22 transition metals missed by 0.4 eV per atom on average, and a compound carries its elements' errors in proportion.", "Our list of phases has no other structure of this formula, so none was compared.", "In an intermetallic compound, boride, carbide or silicide of a transition metal, the gap in r²SCAN can be too wide as well as too narrow."], "caution": "Some of these results are doubtful; see the notes after them.", "structure": {"cell": {"a": 6.272}, "sites": [["Mg", "4a", 0, 0, 0], ["Nb", "4c", 0.25, 0.25, 0.25], ["Os", "4b", 0.5, 0.5, 0.5], ["Ga", "4d", 0.75, 0.75, 0.75]], "relaxed_in": "r²SCAN", "before_relaxation": {"source": "a calculated one from the Open Quantum Materials Database", "space_group": "F-43m", "cell": {"a": 6.309}, "sites": [["Mg", "4a", 0, 0, 0], ["Nb", "4c", 0.25, 0.25, 0.25], ["Os", "4b", 0.5, 0.5, 0.5], ["Ga", "4d", 0.75, 0.75, 0.75]]}}, "values": {"formation_energy_eV_per_atom": -0.269, "energy_above_hull_meV_per_atom": 10, "cohesive_energy_eV_per_atom": 5.04, "band_gap_eV": 0.58, "gap_is_direct": false, "least_direct_gap_eV": 1.1, "density_g_per_cm3": 10.15, "volume_Å3_per_atom": 15.42, "magnetic_order": "none", "formation_energy_with_spin_orbit_eV_per_atom": -0.261, "band_gap_with_spin_orbit_eV": 0.53, "least_direct_gap_with_spin_orbit_eV": 1.05, "dimensions_of_bonding": 3, "is_polar": false, "nearest_neighbours_Å": {"Mg–Ga": 2.72, "Mg–Nb": 2.72, "Nb–Os": 2.72}, "neighbours": {"Mg": "4 Nb at 2.72 Å, 4 Ga at 2.72 Å and 6 Os at 3.14 Å", "Nb": "4 Mg at 2.72 Å, 4 Os at 2.72 Å and 6 Ga at 3.14 Å", "Os": "4 Nb at 2.72 Å, 4 Ga at 2.72 Å and 6 Mg at 3.14 Å", "Ga": "4 Mg at 2.72 Å, 4 Os at 2.72 Å and 6 Nb at 3.14 Å"}, "lowest_mixture_of_other_formulas": [{"formula": "Nb3Ga2", "space_group": "P4/mbm", "share_of_atoms": 0.357, "formation_energy_eV_per_atom": -0.449, "structure_is_from": "the Materials Project"}, {"formula": "Mg3Os2", "space_group": "P4_132", "share_of_atoms": 0.357, "formation_energy_eV_per_atom": -0.109, "structure_is_by_analogy": true}, {"formula": "MgOsGa2", "space_group": "P2_1/c", "share_of_atoms": 0.143, "formation_energy_eV_per_atom": -0.245, "structure_is_by_analogy": true}, {"formula": "Os2NbGa", "space_group": "Fm-3m", "share_of_atoms": 0.143, "formation_energy_eV_per_atom": -0.312, "structure_is_from": "the Materials Project"}], "energy_above_that_mixture_meV_per_atom": 10}, "notes_on_the_results": {"notes": ["With a gap as narrow as this crystal's, r²SCAN can put the wrong valley lowest, as it does in Ge.", "The formation energy is relative to hcp Mg, bcc Nb, hcp Os and α-Ga.", "No moments survive from a start with parallel spins.", "The band gap is indirect, from L to X. The least direct gap lies at L."]}, "run_times": {"relaxation_and_ground_state": ["The learned potential PET-MAD, first guess at the structure, which DFT may not use (4 atoms): 10 s on 4 vCPUs (Intel Xeon).", "r²SCAN single point, 3 runs (4 atoms): from 5 s (9×9×9 k-mesh) to 7 s (5×5×5 k-mesh, spin-polarised) on 4 vCPUs (Intel Xeon), summing to 17 s.", "r²SCAN relaxation (4 atoms, 5×5×5 k-mesh, 4 steps): 7 s on 4 vCPUs (Intel Xeon).", "r²SCAN single point with band energies, 2 runs (4 atoms, 7×7×7 k-mesh): 5 s (bands at 6 k-points) and 6 s (bands at 74 k-points) on 4 vCPUs (Intel Xeon).", "r²SCAN+SOC single point with band energies (4 atoms, 6×6×6 k-mesh, bands at 8 k-points): 7 s on 4 vCPUs (Intel Xeon).", "Together these used 3.5 vCPU-minutes."]}}